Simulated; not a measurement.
{"material": "Al(111) on MoO₂(100) (tugarinovite structure)", "family": "metal films on ceramics with which they would react", "design": {"metal": "Al(111)", "substrate": "MoO2(100)"}, "interface": "Al(111) on MoO₂(100) (tugarinovite structure)", "metal_structure": "fcc", "model": "A clean film on a clean face, at 0 K. It is strained to a common cell with at least six of its atoms to a layer, and never to a smaller one or a multiple of that, even where the two lattices match, so it usually meets the face at many different sites. The work of adhesion is the work to part them, or twice the metal's surface energy if that is less. The contact angle follows from it by the Young–Dupré equation.", "method": "r²SCAN+rVV10 with PAW at 450 eV, in the DFT code. The learned potential PET-MAD searched for the face's reconstruction and the film's placing, and DFT relaxed the lowest that it found, with the ceramic's lower half held and the film's outer layers rigid. There is no dipole correction. The metal's surface energy is for the film's own strain, by r²SCAN+rVV10, with its own PAW datasets and a smooth cutoff centred on 300 eV. The crystal was strained in the plane as the film is, and its planes' spacing was relaxed. A slab of eight such planes, with one cell in the plane and so no room to reconstruct, was relaxed along its normal, and counted from that crystal. Left free, its planes had moved sideways by under 0.5 Å. With no strain that method gives 1.06 J/m², against 1.03 at 450 eV in the DFT code. Each material's crystal, the ceramic's surface energy and an insulator's band edges were calculated once beforehand, and aren't among this design's timed runs. The crystals and edges are from the DFT code, and a surface energy whose method isn't given above is from the DFT code.", "check_against_measurements": {"summary": "This method failed its check. On 45 pairs that would react, changes in the work of adhesion were 1.3 J/m² from those of liquid drops, mostly read at second hand, where 0.45 was allowed and predicting none gives 0.94. Under half of the large changes had the right sign. The drops' works were divided by 0.78, for temperature. A real drop lies on the products of its reaction, while this film lies on the unreacted crystal. The angle was not scored, and the height and any barrier are unchecked.", "properties": {}}, "known_limit": "There is no Hubbard U, and no spin unless the metal is a magnet, so the oxide's metal ions at the cut face may be poorly described.", "caution": "Some of these results are doubtful; see the notes after them.", "work_of_adhesion_J_per_m2": 1.76, "work_to_part_J_per_m2": 1.76, "work_to_part_before_sides_relax_J_per_m2": 3.23, "work_to_part_by_PET_MAD_J_per_m2": 1.45, "given_back_as_sides_relax_J_per_m2": {"film": 0.21, "ceramic": 1.25}, "contact_angle_degrees": 54, "metal_surface_energy_J_per_m2": 1.11, "ceramic_surface_energy_mean_of_both_faces_J_per_m2": 1.7, "first_layer_above_highest_ceramic_atom_angstrom": 1.34, "first_layer_to_nearest_ceramic_atom": {"Al–O": {"least_angstrom": 1.8, "mean_angstrom": 2.25, "film_atoms": 15, "film_atoms_near_the_least": 10, "near_means_within_angstrom": 0.35}, "Al–Mo": {"least_angstrom": 2.77, "mean_angstrom": 2.94, "film_atoms": 15, "film_atoms_near_the_least": 14, "near_means_within_angstrom": 0.35}}, "in_the_top_angstrom_of_a_cell_of_the_bare_face": "2 O and 2 Mo", "area_angstrom2": 109.4, "film_principal_strains": [0.0674, -0.0082], "angle_as_laid_between_film_shortest_in_plane_bond_and_face_shortest_repeat_degrees": 7.3, "k_mesh": [4, 2, 1], "crystals": ["MoO₂ is indexed in P21/c, with a = 5.522 Å, b = 4.864 Å, c = 5.625 Å, β = 120.2°, as DFT relaxed it. It started from the Materials Project's entry mp-559140, which PET-MAD relaxed first."], "structure_relaxed_by_PET_MAD": {"cell_angstrom": [[4.864, 5.625, 0.0], [-9.727, 11.25, 0.0], [0.0, 0.0, 28.032]], "elements": ["O", "O", "O", "O", "O", "O", "O", "O", "Mo", "Mo", "Mo", "Mo", "Mo", "Mo", "Mo", "Mo", "O", "O", "O", "O", "O", "O", "O", "O", "O", "O", "O", "O", "O", "O", "O", "O", "Mo", "Mo", "Mo", "Mo", "Mo", "Mo", "Mo", "Mo", "O", "O", "O", "O", "O", "O", "O", "O", "O", "O", "O", "O", "O", "O", "O", "O", "Mo", "Mo", "Mo", "Mo", "Mo", "Mo", "Mo", "Mo", "O", "O", "O", "O", "O", "O", "O", "O", "O", "O", "O", "O", "O", "O", "O", "O", "Mo", "Mo", "Mo", "Mo", "Mo", "Mo", "Mo", "Mo", "O", "O", "O", "O", "O", "O", "O", "O", "Al", "Al", "Al", "Al", "Al", "Al", "Al", "Al", "Al", "Al", "Al", "Al", "Al", "Al", "Al", "Al", "Al", "Al", "Al", "Al", "Al", "Al", "Al", "Al", "Al", "Al", "Al", "Al", "Al", "Al", "Al", "Al", "Al", "Al", "Al", "Al", "Al", "Al", "Al", "Al", "Al", "Al", "Al", "Al", "Al", "Al", "Al", "Al", "Al", "Al", "Al", "Al", "Al", "Al", "Al", "Al", "Al", "Al", "Al", "Al"], "positions_angstrom": [[-3.515, 7.728, 5.5], [-3.515, 13.353, 5.5], [1.348, 2.103, 5.5], [1.348, 7.728, 5.5], [-3.781, 10.54, 5.5], [-8.644, 10.54, 5.5], [1.083, 4.915, 5.5], [-3.781, 4.915, 5.5], [-2.582, 9.349, 6.249], [-7.446, 9.349, 6.249], [2.281, 3.724, 6.249], [-2.582, 3.724, 6.249], [-4.713, 6.536, 6.249], [-4.713, 12.161, 6.249], [0.151, 0.911, 6.249], [0.151, 6.536, 6.249], [-1.074, 8.073, 6.699], [-5.938, 8.073, 6.699], [-5.938, 13.698, 6.699], [-1.074, 2.448, 6.699], [-1.358, 10.886, 6.699], [-6.222, 10.886, 6.699], [3.506, 5.261, 6.699], [-1.358, 5.261, 6.699], [-3.494, 8.911, 7.858], [-3.494, 14.536, 7.858], [1.37, 3.286, 7.858], [1.37, 8.911, 7.858], [-3.802, 6.098, 7.859], [-3.802, 11.724, 7.859], [-8.666, 11.724, 7.859], [1.062, 6.098, 7.859], [-2.358, 10.482, 8.401], [-7.222, 10.482, 8.401], [2.506, 4.856, 8.401], [-2.358, 4.856, 8.401], [-0.074, 7.669, 8.402], [-4.938, 7.669, 8.402], [-4.938, 13.294, 8.402], [-0.074, 2.043, 8.402], [-0.953, 9.342, 9.159], [-5.816, 9.342, 9.159], [-5.816, 14.967, 9.159], [-0.953, 3.716, 9.159], [-1.479, 6.529, 9.159], [-1.479, 12.154, 9.159], [-6.343, 12.154, 9.159], [3.384, 6.529, 9.159], [-3.403, 10.533, 10.186], [-8.226, 10.564, 10.202], [1.441, 4.85, 10.221], [-3.414, 4.9, 10.175], [-3.896, 7.724, 10.178], [-3.887, 13.352, 10.194], [0.962, 2.072, 10.227], [0.964, 7.694, 10.188], [-2.482, 6.552, 10.965], [-2.459, 12.186, 10.98], [-7.281, 12.224, 10.995], [2.344, 6.493, 10.982], [-4.834, 9.384, 10.975], [-4.78, 15.032, 10.958], [-0.016, 3.685, 11.033], [0.045, 9.365, 10.942], [-1.11, 10.887, 11.562], [-5.95, 10.926, 11.635], [3.764, 5.276, 11.616], [-1.198, 5.212, 11.606], [-1.309, 8.064, 11.563], [-6.163, 8.088, 11.555], [-6.136, 13.757, 11.6], [-1.355, 2.389, 11.66], [-3.625, 6.256, 12.626], [-3.515, 11.787, 12.632], [-8.336, 11.888, 12.706], [1.185, 6.109, 12.618], [-3.706, 9.024, 12.572], [-3.671, 14.672, 12.592], [1.111, 3.37, 12.74], [1.135, 8.998, 12.602], [-2.427, 7.72, 13.141], [-2.413, 13.34, 13.188], [-7.224, 13.398, 13.214], [2.279, 7.596, 13.184], [0.008, 10.485, 13.146], [-4.794, 10.494, 13.213], [-4.752, 16.203, 13.144], [-0.107, 4.846, 13.236], [-1.294, 6.333, 14.048], [-1.136, 11.909, 14.28], [-5.669, 12.23, 14.2], [3.636, 6.29, 14.25], [-1.235, 9.175, 14.006], [-6.156, 9.17, 14.021], [-5.902, 14.82, 14.206], [-1.495, 3.427, 14.322], [-5.668, 18.928, 15.476], [-1.656, 21.707, 15.469], [-3.04, 19.089, 15.923], [-7.693, 21.039, 15.488], [-3.765, 24.11, 15.828], [-4.296, 21.504, 15.91], [-9.482, 23.378, 15.584], [-5.582, 26.151, 15.733], [-6.623, 23.547, 15.766], [-11.553, 25.712, 15.736], [-7.474, 28.555, 15.489], [-8.568, 26.003, 15.72], [-13.399, 27.67, 15.86], [-9.489, 30.535, 15.057], [-10.696, 28.26, 15.852], [-4.429, 19.839, 18.054], [-5.345, 17.171, 17.893], [-1.394, 20.155, 17.894], [-6.32, 22.005, 17.902], [-7.231, 19.448, 17.903], [-3.307, 22.491, 18.084], [-8.248, 24.317, 18.004], [-9.228, 21.708, 17.969], [-5.349, 24.659, 18.029], [-10.126, 26.55, 17.986], [-11.169, 23.948, 17.864], [-7.215, 26.951, 17.905], [-12.172, 28.821, 18.077], [-13.122, 26.144, 18.04], [-9.2, 29.222, 17.85], [-3.012, 20.808, 20.229], [-3.984, 18.182, 20.229], [-4.957, 15.558, 20.229], [-4.957, 23.058, 20.229], [-5.93, 20.433, 20.229], [-6.902, 17.808, 20.229], [-6.902, 25.308, 20.229], [-7.875, 22.683, 20.229], [-8.848, 20.058, 20.229], [-8.848, 27.558, 20.229], [-9.821, 24.933, 20.229], [-10.794, 22.308, 20.229], [-10.794, 29.808, 20.229], [-11.766, 27.183, 20.229], [-12.739, 24.558, 20.229], [-5.606, 18.808, 22.532], [-1.714, 21.808, 22.532], [-2.687, 19.182, 22.532], [-7.551, 21.058, 22.532], [-3.66, 24.058, 22.532], [-4.633, 21.433, 22.532], [-9.496, 23.308, 22.532], [-5.606, 26.308, 22.532], [-6.578, 23.683, 22.532], [-11.442, 25.558, 22.532], [-7.551, 28.558, 22.532], [-8.524, 25.933, 22.532], [-13.387, 27.808, 22.532], [-9.496, 30.808, 22.532], [-10.469, 28.183, 22.532]]}, "structure_relaxed_by_DFT": {"cell_angstrom": [[4.864, 5.625, 0.0], [-9.727, 11.25, 0.0], [0.0, 0.0, 28.032]], "elements": ["O", "O", "O", "O", "O", "O", "O", "O", "Mo", "Mo", "Mo", "Mo", "Mo", "Mo", "Mo", "Mo", "O", "O", "O", "O", "O", "O", "O", "O", "O", "O", "O", "O", "O", "O", "O", "O", "Mo", "Mo", "Mo", "Mo", "Mo", "Mo", "Mo", "Mo", "O", "O", "O", "O", "O", "O", "O", "O", "O", "O", "O", "O", "O", "O", "O", "O", "Mo", "Mo", "Mo", "Mo", "Mo", "Mo", "Mo", "Mo", "O", "O", "O", "O", "O", "O", "O", "O", "O", "O", "O", "O", "O", "O", "O", "O", "Mo", "Mo", "Mo", "Mo", "Mo", "Mo", "Mo", "Mo", "O", "O", "O", "O", "O", "O", "O", "O", "Al", "Al", "Al", "Al", "Al", "Al", "Al", "Al", "Al", "Al", "Al", "Al", "Al", "Al", "Al", "Al", "Al", "Al", "Al", "Al", "Al", "Al", "Al", "Al", "Al", "Al", "Al", "Al", "Al", "Al", "Al", "Al", "Al", "Al", "Al", "Al", "Al", "Al", "Al", "Al", "Al", "Al", "Al", "Al", "Al", "Al", "Al", "Al", "Al", "Al", "Al", "Al", "Al", "Al", "Al", "Al", "Al", "Al", "Al", "Al"], "positions_angstrom": [[-3.515, 7.728, 5.5], [-3.515, 13.353, 5.5], [1.348, 2.103, 5.5], [1.348, 7.728, 5.5], [-3.781, 10.54, 5.5], [-8.644, 10.54, 5.5], [1.083, 4.915, 5.5], [-3.781, 4.915, 5.5], [-2.582, 9.349, 6.249], [-7.446, 9.349, 6.249], [2.281, 3.724, 6.249], [-2.582, 3.724, 6.249], [-4.713, 6.536, 6.249], [-4.713, 12.161, 6.249], [0.151, 0.911, 6.249], [0.151, 6.536, 6.249], [-1.074, 8.073, 6.699], [-5.938, 8.073, 6.699], [-5.938, 13.698, 6.699], [-1.074, 2.448, 6.699], [-1.358, 10.886, 6.699], [-6.222, 10.886, 6.699], [3.506, 5.261, 6.699], [-1.358, 5.261, 6.699], [-3.494, 8.911, 7.858], [-3.494, 14.536, 7.858], [1.37, 3.286, 7.858], [1.37, 8.911, 7.858], [-3.802, 6.098, 7.859], [-3.802, 11.724, 7.859], [-8.666, 11.724, 7.859], [1.062, 6.098, 7.859], [-2.358, 10.482, 8.401], [-7.222, 10.482, 8.401], [2.506, 4.856, 8.401], [-2.358, 4.856, 8.401], [-0.074, 7.669, 8.402], [-4.938, 7.669, 8.402], [-4.938, 13.294, 8.402], [-0.074, 2.043, 8.402], [-0.953, 9.342, 9.159], [-5.816, 9.342, 9.159], [-5.816, 14.967, 9.159], [-0.953, 3.716, 9.159], [-1.479, 6.529, 9.159], [-1.479, 12.154, 9.159], [-6.343, 12.154, 9.159], [3.384, 6.529, 9.159], [-3.398, 10.528, 10.195], [-8.228, 10.562, 10.206], [1.44, 4.855, 10.214], [-3.415, 4.909, 10.177], [-3.897, 7.723, 10.186], [-3.892, 13.343, 10.198], [0.964, 2.084, 10.229], [0.963, 7.705, 10.189], [-2.486, 6.558, 10.966], [-2.463, 12.189, 10.975], [-7.294, 12.219, 10.987], [2.352, 6.509, 10.968], [-4.832, 9.386, 10.975], [-4.795, 15.024, 10.956], [-0.007, 3.7, 11.029], [0.047, 9.373, 10.938], [-1.101, 10.902, 11.554], [-5.945, 10.935, 11.617], [3.757, 5.281, 11.579], [-1.189, 5.214, 11.579], [-1.312, 8.073, 11.544], [-6.181, 8.1, 11.524], [-6.155, 13.759, 11.586], [-1.344, 2.401, 11.625], [-3.616, 6.222, 12.589], [-3.519, 11.773, 12.604], [-8.378, 11.867, 12.642], [1.184, 6.127, 12.56], [-3.708, 9.004, 12.554], [-3.678, 14.655, 12.557], [1.112, 3.36, 12.696], [1.148, 8.984, 12.545], [-2.422, 7.711, 13.117], [-2.419, 13.33, 13.158], [-7.254, 13.371, 13.17], [2.295, 7.605, 13.142], [0.014, 10.469, 13.12], [-4.816, 10.481, 13.177], [-4.774, 16.184, 13.103], [-0.075, 4.871, 13.206], [-1.296, 6.313, 13.988], [-1.115, 11.914, 14.232], [-5.678, 12.22, 14.16], [3.609, 6.249, 14.209], [-1.224, 9.168, 13.952], [-6.158, 9.143, 13.97], [-5.965, 14.817, 14.136], [-1.463, 3.378, 14.292], [-5.679, 18.855, 15.452], [-1.716, 21.696, 15.42], [-3.045, 19.082, 15.914], [-7.692, 20.99, 15.445], [-3.774, 24.06, 15.801], [-4.38, 21.446, 15.898], [-9.48, 23.365, 15.555], [-5.654, 26.113, 15.698], [-6.594, 23.486, 15.718], [-11.469, 25.73, 15.706], [-7.457, 28.564, 15.503], [-8.565, 25.99, 15.709], [-13.392, 27.653, 15.816], [-9.531, 30.583, 15.006], [-10.673, 28.293, 15.819], [-4.422, 19.825, 18.019], [-5.323, 17.175, 17.835], [-1.31, 20.14, 17.784], [-6.314, 22.008, 17.883], [-7.218, 19.436, 17.86], [-3.248, 22.453, 18.006], [-8.188, 24.276, 17.944], [-9.217, 21.668, 17.89], [-5.331, 24.642, 17.974], [-10.126, 26.573, 17.96], [-11.119, 23.951, 17.832], [-7.191, 26.935, 17.88], [-12.136, 28.802, 18.037], [-13.063, 26.128, 17.976], [-9.166, 29.198, 17.815], [-3.0, 20.802, 20.176], [-3.973, 18.177, 20.176], [-4.946, 15.552, 20.176], [-4.946, 23.052, 20.176], [-5.918, 20.427, 20.176], [-6.891, 17.802, 20.176], [-6.891, 25.302, 20.176], [-7.864, 22.677, 20.176], [-8.837, 20.052, 20.176], [-8.837, 27.552, 20.176], [-9.809, 24.927, 20.176], [-10.782, 22.302, 20.176], [-10.782, 29.802, 20.176], [-11.755, 27.177, 20.176], [-12.728, 24.552, 20.176], [-5.594, 18.802, 22.479], [-1.703, 21.802, 22.479], [-2.676, 19.177, 22.479], [-7.54, 21.052, 22.479], [-3.649, 24.052, 22.479], [-4.621, 21.427, 22.479], [-9.485, 23.302, 22.479], [-5.594, 26.302, 22.479], [-6.567, 23.677, 22.479], [-11.431, 25.552, 22.479], [-7.54, 28.552, 22.479], [-8.512, 25.927, 22.479], [-13.376, 27.802, 22.479], [-9.485, 30.802, 22.479], [-10.458, 28.177, 22.479]]}, "notes_on_the_results": {"warnings": ["The ceramic's top, from which the height is taken, is at its highest O, and 0.41 Å above the bare face's. Of the atoms in its outer 1 Å, 6 of 8 O have risen by 0.11 to 0.41 Å. The rest have kept their heights within 0.1 Å.", "To fit the cell, the film's area is enlarged by over 5%. The metal's surface energy is that strained film's. The comparison with measurements used unstrained ones, so it doesn't test this one.", "The work to part, the contact angle and any cap on the work of adhesion are the strained film's too. A thick film or a drop would shed the strain, and its values would need a less strained cell.", "By PET-MAD's energies of known phases, these two would react, by 1.23 eV an atom. This is their contact before any new phase has grown."]}, "run_times": ["search of a film's placings with PET-MAD (156 atoms): 130 s on 16 vCPUs (AMD EPYC).", "r²SCAN+rVV10 relaxation of a slab, 5 runs (60 to 156 atoms): 62 to 826 s each on 16 vCPUs (AMD EPYC).", "r²SCAN+rVV10 relaxation of a metal's crystal and slab, 4 runs (8 atoms): 9 to 44 s each on 16 vCPUs (AMD EPYC, Intel Xeon)."]}